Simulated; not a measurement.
{"formula": "MgAgInGa", "space_group": "R3m", "property": "orbital make-up of the electronic states", "method": {"name": "r²SCAN, with Löwdin's projections of the states", "program": "our DFT code", "known_error": "In our tests on 61 crystals, our DFT code and VASP agreed within 0.05 eV on a centre and 1 point on a share nine times in ten, but another choice of orbitals often changes a share by 10 to 60% of itself, and typically moves a centre by 0.1 eV, or by 0.3 for an early metal's d and 0.7 for a metal's p."}, "notes": ["Our DFT code projects the states on free atoms' orbitals, made orthogonal by Löwdin's method, and our own script averages over energy, so counts and shares are approximate.", "A shell's centre is the mean energy of the middle 80% of its filled states, over all its element's atoms, and its marks are the means around their 10% and 90% points. Its count includes its share of the bonds, so a formally empty shell has one too.", "Energies are from the Fermi level, and states are counted down to −12 eV, or −17 for In 5s, In 5p, Ga 4s and Ga 4p. A shell may have gaps between its marks, so its centre is a mean and needn't be a level. Weight in a distant band can pull a mark far out, and the centre too.", "Densities of states are of both spins, and are converged to about 5%, except beside narrow peaks and in dips. Those at the Fermi level are averaged over about 0.1 eV, so beside a steep edge they take in its tail.", "The rest of the states lies in shells that aren't named, such as most elements' outer s, or in no orbital, as between the atoms. Most metals' empty p shells aren't projected on, so their neighbours' counts and shares take in part of that weight.", "These states are calculated without spin–orbit coupling, which would split In 5p."], "structure": {"cell": {"a": 4.499, "c": 14.304}, "sites": [["Mg", "3a", 0, 0, 0], ["Ag", "3a", 0, 0, 0.4136], ["In", "3a", 0, 0, 0.2143], ["Ga", "3a", 0, 0, 0.7951]], "relaxed_in": "r²SCAN", "starting_structure": "a calculated one from the Alexandria database"}, "values": {"filled_shells": {"Ag 4d": {"electrons_per_atom": 9.8, "centre_eV": -5.62, "lower_mark_eV": -6.3, "upper_mark_eV": -4.6}, "In 5s": {"electrons_per_atom": 1.3, "centre_eV": -5.65, "lower_mark_eV": -8.9, "upper_mark_eV": -1.4}, "In 5p": {"electrons_per_atom": 2.3, "centre_eV": -3.42, "lower_mark_eV": -7.6, "upper_mark_eV": -0.7}, "Ga 4s": {"electrons_per_atom": 1.3, "centre_eV": -6.59, "lower_mark_eV": -9.2, "upper_mark_eV": -1.9}, "Ga 4p": {"electrons_per_atom": 2.8, "centre_eV": -3.05, "lower_mark_eV": -6.9, "upper_mark_eV": -0.6}}, "states_at_the_fermi_level_per_eV_per_atom": 0.26, "mean_states_per_eV_per_atom_in_ranges_from_the_fermi_level": {"−1.5 to 0 eV": 0.33, "−0.3 to 0 eV": 0.26, "0 to 0.3 eV": 0.24, "0 to 1.5 eV": 0.28}, "shares_at_the_fermi_level_percent": {"Ga 4p": 36, "In 5p": 24, "In 5s": 12, "Ga 4s": 5, "Ag 4d": 5, "the rest": 18}, "states_at_the_fermi_level_per_eV_per_atom_of_its_element": {"Ag 4d": 0.049, "In 5s": 0.12, "In 5p": 0.25, "Ga 4s": 0.055, "Ga 4p": 0.37}}, "ground_state": {"method": "r²SCAN", "program": "our DFT code", "energy_above_hull_meV_per_atom": 53, "magnetic_order": "none"}, "notes_on_the_results": {"notes": ["Within 1.5 eV of the Fermi level the density of states, per eV and atom and averaged over about 0.1 eV, is highest (0.42) at the upper end of that range. Within 1.5 eV of the Fermi level it is lowest (0.19) at +0.45 eV.", "The remaining notes are on the crystal's structure and ground state.", "The crystal's relaxation began in space group Cm with 4 atoms in the primitive cell, and ended within 0.03 Å of the higher symmetry of space group R3m."]}, "run_times": {"this_property": ["Our DFT code, r²SCAN single point with density of states (4 atoms, 10×10×10 k-mesh, 18×18×18 k-mesh for the density of states): 34 s on 16 vCPUs (AMD EPYC)."]}}